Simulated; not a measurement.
{"formula": "C13H10ClN3OS", "space_group": "P-1", "property": "orbital make-up of the electronic states", "method": {"name": "r²SCAN+rVV10, with Löwdin's projections of the states", "program": "our DFT code", "known_error": "In our tests on 61 crystals, our DFT code and VASP agreed within 0.05 eV on a centre and 1 point on a share nine times in ten, but another choice of orbitals often changes a share by 10 to 60% of itself, and typically moves a centre by 0.1 eV, or by 0.3 for an early metal's d and 0.7 for a metal's p."}, "notes": ["Our DFT code projects the states on free atoms' orbitals, made orthogonal by Löwdin's method, and our own script averages over energy, so counts and shares are approximate.", "A shell's centre is the mean energy of the middle 80% of its filled states, over all its element's atoms, and its marks are the means around their 10% and 90% points. Its count includes its share of the bonds, so a formally empty shell has one too.", "Energies are from the valence-band top, and states are counted down to −12 eV. A shell may have gaps between its marks, so its centre is a mean and needn't be a level. Weight in a distant band can pull a mark far out, and the centre too.", "The shares of the highest filled and the lowest empty state are means over any states that are degenerate with them. Those within 0.3 eV can differ, since a flatter band nearby can outweigh that state.", "The rest of the states lies in shells that aren't named, such as most elements' outer s, or in no orbital, as between the atoms.", "The remaining notes are on the crystal's structure and ground state.", "In a crystal of molecules, the gap in r²SCAN+rVV10 was typically 35 to 45% narrower than by G₀W₀ in our tests."], "caution": "Some of these results are doubtful; see the notes after them.", "values": {"filled_shells": {"C 2p": {"electrons_per_atom": 2.6, "centre_eV": -5.3, "lower_mark_eV": -9.9, "upper_mark_eV": -1.4}, "H 1s": {"electrons_per_atom": 0.7, "centre_eV": -6.42, "lower_mark_eV": -10.3, "upper_mark_eV": -3.6}, "O 2p": {"electrons_per_atom": 4.6, "centre_eV": -3.91, "lower_mark_eV": -7.3, "upper_mark_eV": -1.2}, "N 2p": {"electrons_per_atom": 3.5, "centre_eV": -5.39, "lower_mark_eV": -10.2, "upper_mark_eV": -1.2}, "S 3p": {"electrons_per_atom": 4.4, "centre_eV": -1.18, "lower_mark_eV": -4.7, "upper_mark_eV": 0.0}, "Cl 3p": {"electrons_per_atom": 5.1, "centre_eV": -3.53, "lower_mark_eV": -6.8, "upper_mark_eV": -1.6}}, "shares_within_0.3_eV_of_the_valence_band_top_percent": {"S 3p": 78, "C 2p": 10, "N 2p": 8, "O 2p": 1, "the rest": 3}, "shares_within_0.3_eV_of_the_conduction_band_bottom_percent": {"C 2p": 63, "S 3p": 12, "O 2p": 10, "N 2p": 8, "H 1s": 1, "the rest": 6}, "shares_of_the_highest_filled_state_percent": {"S 3p": 76, "C 2p": 10, "N 2p": 9, "O 2p": 2, "the rest": 2}, "shares_of_the_lowest_empty_state_percent": {"C 2p": 62, "S 3p": 11, "N 2p": 11, "O 2p": 8, "H 1s": 1, "the rest": 6}}, "structure": {"cell": {"a": 8.338, "b": 9.191, "c": 10.166, "alpha": 97.98, "beta": 112.2, "gamma": 113.33}, "sites": [["C", "2i", 0.0036, 0.0705, 0.3585], ["C", "2i", 0.0455, 0.2021, 0.7767], ["C", "2i", 0.0777, 0.7233, 0.2025], ["C", "2i", 0.1338, 0.635, 0.295], ["C", "2i", 0.1396, 0.7415, 0.0935], ["C", "2i", 0.2458, 0.7533, 0.7224], ["C", "2i", 0.2493, 0.5664, 0.2779], ["C", "2i", 0.2535, 0.6722, 0.0745], ["C", "2i", 0.2901, 0.9017, 0.6887], ["C", "2i", 0.3081, 0.5843, 0.1673], ["C", "2i", 0.3549, 0.6738, 0.7171], ["C", "2i", 0.4395, 0.963, 0.6485], ["C", "2i", 0.5037, 0.7451, 0.6778], ["H", "2i", 0.0883, 0.6224, 0.3817], ["H", "2i", 0.1294, 0.7038, 0.7534], ["H", "2i", 0.2198, 0.0192, 0.3519], ["H", "2i", 0.2764, 0.1215, 0.7595], ["H", "2i", 0.2921, 0.4989, 0.3512], ["H", "2i", 0.3003, 0.688, -0.0108], ["H", "2i", 0.3262, 0.5591, 0.7442], ["H", "2i", 0.397, 0.5304, 0.1521], ["H", "2i", 0.4059, 0.3116, 0.3275], ["H", "2i", 0.4753, 0.0774, 0.6198], ["O", "2i", 0.2269, 0.2844, 0.8356], ["N", "2i", 0.0673, 0.9626, 0.3169], ["N", "2i", 0.1941, 0.9945, 0.7018], ["N", "2i", 0.4553, 0.1138, 0.3563], ["S", "2i", 0.1717, 0.2652, 0.4798], ["Cl", "2i", 0.0774, 0.8579, 0.9827]], "relaxed_in": "r²SCAN+rVV10", "starting_structure": "a measured one from the Crystallography Open Database"}, "ground_state": {"method": "r²SCAN+rVV10", "program": "our DFT code", "energy_above_hull_meV_per_atom": 263, "magnetic_order": "none"}, "notes_on_the_results": {"notes": ["What a shell has below the lowest energy that is counted, as in the 2s bands of N, O and F, is left out, so its count can be short. That limit may run through a band here, so the marks and centres of H 1s and N 2p may depend on it.", "The remaining notes are on the crystal's structure and ground state.", "Its volume ends 7% smaller than in the measured structure from which it began. The calculation leaves out thermal and zero-point expansion."]}, "run_times": {"this_property": ["Our DFT code, r²SCAN+rVV10 single point with density of states (58 atoms, 48 k-points, 441-point k-mesh for the density of states): 2.7 min on 16 vCPUs (AMD EPYC)."]}}